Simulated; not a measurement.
{"formula": "K2SeCl4", "space_group": "I4/mmm", "property": "electric field gradients and quadrupole couplings", "method": {"name": "r²SCAN+rVV10", "program": "dft", "known_error": "In our tests on 74 crystals, 83 quadrupole couplings of various elements lay typically 10% from the measured ones, and within 25% four times in five, though small ones can be far off."}, "notes": ["The gradients are for atoms at rest. Vzz is the tensor's principal value of largest size. A coupling is the size of eQVzz/h, for the isotope's tabulated quadrupole moment Q (Stone, IAEA, INDC(NDS)-0833, 2021).", "The remaining notes are on the crystal's structure and ground state.", "The gap of a halide in r²SCAN+rVV10 is typically 25 to 35% too narrow, by our tests."], "values": {"sites": {"K": {"Vzz_1e21_V_per_m2": -0.119, "asymmetry": 0.0, "isotope": "39K", "quadrupole_coupling_size_MHz": 0.174, "highest_NQR_line_MHz": 0.087}, "Se": {"Vzz_1e21_V_per_m2": -109, "asymmetry": 0.0}, "Cl": {"Vzz_1e21_V_per_m2": 17.3, "asymmetry": 0.13, "Vzz_axis": "at right angles to c (towards a neighbouring Se)", "isotope": "35Cl", "quadrupole_coupling_size_MHz": 34.2, "highest_NQR_line_MHz": 17.1}}}, "structure": {"cell": {"a": 7.069, "c": 8.042}, "sites": [["K", "4d", 0, 0.5, 0.25], ["Se", "2a", 0, 0, 0], ["Cl", "8h", 0.2457, 0.2457, 0]], "relaxed_in": "r²SCAN+rVV10", "starting_structure": "a calculated one from the Alexandria database"}, "ground_state": {"method": "r²SCAN+rVV10", "program": "dft", "energy_above_hull_meV_per_atom": 35, "magnetic_order": "none"}, "notes_on_the_results": {"notes": ["Among the atoms of Cl, Vzz lies along 2 different directions.", "By Löwdin's projections, Cl's p orbital along the axis of Vzz holds 1.60 electrons, and the two across it 1.95 each on average. These counts move charge from anions to cations, so they compare only between sites with like neighbours, and to about 0.03 electron. In our tests such counts followed large changes of a gradient, but not always those of about 10%."]}, "run_times": {"this_property": ["r²SCAN+rVV10 single point with electric field gradients (7 atoms, 192 k-points): 9 s on 4 vCPUs (Intel Xeon).", "r²SCAN+rVV10 single point (7 atoms, 192 k-points): 12 s on 4 vCPUs (Intel Xeon).", "Together these used 84 vCPU-seconds."]}}